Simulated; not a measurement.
{"formula": "Na3Ce3SnS8", "space_group": "R-3m", "property": "altermagnetism and spin splitting", "method": {"name": "r²SCAN+rVV10", "program": "dft", "known_error": "Its classing of a given order agreed with a second analysis for all 137 antiferromagnets in our tests, so it is as sure as the calculated order and structure."}, "notes": ["These values belong to the calculated collinear order, which may well not be the real one, and another order would have others.", "The values leave out spin–orbit coupling.", "The remaining notes are on the crystal's structure and ground state.", "r²SCAN leaves the 4f electron of trivalent Ce at the Fermi level, which can make an insulator a metal. A partly filled 4f shell has several states in r²SCAN, and a calculation can end in one that is up to 0.1 eV per atom above the lowest.", "r²SCAN+rVV10 can give a metal moments that are too large, or that the real one lacks, and can choose the wrong order."], "caution": "The crystal's structure or ground state is in some doubt; see the notes after the results.", "structure": {"cell": {"a": 8.138, "c": 19.667}, "sites": [["Na", "9d", 0.5, 0, 0.5], ["Ce", "9e", 0.5, 0, 0], ["Sn", "3a", 0, 0, 0], ["S", "6c", 0, 0, 0.2543], ["S", "18h", 0.1781, 0.8219, 0.5915]], "relaxed_in": "r²SCAN+rVV10", "starting_structure": "a calculated one from the Alexandria database"}, "values": {"is_altermagnet": false, "largest_spin_moment_within_a_sphere_μB": 0.88}, "ground_state": {"method": "r²SCAN+rVV10", "program": "dft", "energy_above_hull_meV_per_atom": 48, "magnetic_order": "antiferromagnetic", "kind_of_order_is_decided_in_this_method": false}, "notes_on_the_results": {"notes": ["In the calculated order, spins are opposed in 2/3 of the Ce–Ce pairs at 4.07 Å. The real crystal's pattern can be another.", "It isn't an altermagnet, since a translation takes one spin's atoms to the other's, which makes the two spins' bands the same at every k-point. None of the orders that were searched is one.", "The remaining notes are on the crystal's structure and ground state.", "The magnetic order is undecided, since the lowest states are too close to rank with confidence.", "The magnetic order is in doubt, since the runs that ranked the orders may have filled the orbitals differently."]}}